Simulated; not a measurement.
{"formula": "Ga3AlO6", "space_group": "R-3", "property": "surface energy and band edges", "of": {"face": "(0 1 -1 2)", "termination": "2 O, with GaAl at 0.38 Å, 2 O at 0.77 Å and 2 Ga at 1.23 Å beneath it as cut"}, "method": {"name": "r²SCAN on a slab, with HSE06 for the band edges that are marked so", "program": "dft", "known_error": "In our tests on ten faces, ionisation energies were on average 0.4 eV off in HSE06 and 0.8 in r²SCAN, and up to 1.1 and 1.7 too low (MgO), and seven faces' affinities 0.3 and 0.4 eV off on average, and up to 0.9 and 1.2; the surface energy is untested."}, "notes": ["The band edges are the crystal's own, and leave out the face's states in the gap.", "The cut breaks 17.4 Ga–O (1.92 to 2.10 Å) and 8.7 Al–O (1.87 to 1.98 Å) bonds per nm², for the two new faces together.", "The slab is bare and stoichiometric. A learned potential (PET-OMat) chose its cut and starting positions, from which r²SCAN relaxed it, with its middle held. A reconstruction may have been missed.", "The remaining notes are on the crystal's structure and ground state.", "The gap in r²SCAN is typically 20 to 30% too narrow, by our tests."], "caution": "Some of these results are doubtful; see the notes after them.", "structure": {"cell": {"a": 4.929, "c": 26.675}, "sites": [["Ga", "6c", 0, 0, 0.0737], ["Ga", "6c", 0, 0, 0.1784], ["Ga", "6c", 0, 0, 0.3213], ["Al", "6c", 0, 0, 0.4258], ["O", "18f", 0.001, 0.2994, 0.3759], ["O", "18f", 0.0109, 0.6955, 0.1246]], "relaxed_in": "r²SCAN", "starting_structure": "an ordered model of a disordered alloy, made by putting other elements into a structure from the Materials Project or the Crystallography Open Database and relaxing it with the learned potential PET-OMat", "slab": {"atoms": 100, "thickness_A": 20.3, "surface_cell": {"a": 4.93, "b": 9.34, "gamma": 90.0}}}, "values": {"surface_energy_J_per_m2": 1.78, "ionisation_energy_eV": 8.38, "electron_affinity_eV": 4.17, "ionisation_energy_hse06_eV": 9.15, "electron_affinity_hse06_eV": 3.87, "gap_at_face_eV": 3.08, "filled_surface_states_above_valence_top_eV": 0.84, "empty_surface_states_below_conduction_bottom_eV": 0.29, "tensile_surface_stress_averaged_over_directions_N_per_m": 0.8, "outer_atoms_move_out_from_slab_middle_A": {"O": 0.14}}, "ground_state": {"method": "r²SCAN", "program": "dft", "energy_above_hull_meV_per_atom": 21, "magnetic_order": "none"}, "notes_on_the_results": {"notes": ["The surface stress isn't converged with thickness: a thinner slab gives 0.5 N/m.", "Another cut of this face gives 1.83 J/m²."]}, "run_times": {"this_property": ["The learned potential PET-OMat, first guess at the structure, which DFT may not use (20 atoms): 10 s on 4 vCPUs (AMD EPYC).", "The learned potential PET-OMat, screening and relaxations of candidate slabs, 4 runs: from 2.6 min (at most 128 atoms, 1 face) to 5.6 min (at most 128 atoms, 12 faces) on 16 vCPUs, summing to 15 min.", "r²SCAN relaxation in a fixed cell, 8 runs (cell with vacuum): from 10 s (40 atoms, 16 k-points, 4 steps) to 62 s (100 atoms, 8 k-points, 7 steps) on 16 vCPUs (AMD EPYC), summing to 4.2 min.", "r²SCAN single point, 5 runs: from 13 s (20 atoms, 90 k-points) to 24 s (20 atoms, 75 k-points) on 4 vCPUs, summing to 89 s.", "r²SCAN single point, 10 runs (cell with vacuum): from 10 s (60 atoms, 6 k-points) to 40 s (100 atoms, 15 k-points) on 16 vCPUs (AMD EPYC), summing to 3.3 min.", "r²SCAN single point with band energies, 4 runs (cell with vacuum): from 19 s (60 atoms, 25 k-points, bands at 14 k-points) to 74 s (100 atoms, 15 k-points, bands at 22 k-points) on 16 vCPUs (AMD EPYC), summing to 3.5 min.", "r²SCAN single point with band energies, 2 runs (20 atoms, bands at 1 k-point): 11 s (32 k-points) and 12 s (49 k-points) on 4 vCPUs (Intel Xeon).", "HSE06 single point with band energies (20 atoms, 32 k-points, bands at 2 k-points): 15 s on 16 vCPUs (AMD EPYC).", "HSE06 single point, 4 runs (cell with vacuum): from 80 s (40 atoms, 9 k-points) to 13 min (60 atoms, 6 k-points) on 16 vCPUs (AMD EPYC), summing to 38 min.", "Together these used 17 vCPU-hours.", "These runs were for 4 cuts of its faces together."]}}